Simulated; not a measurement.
{"formula": "NiMnTeS", "space_group": "R3m", "property": "band gap", "method": {"name": "HSE06, without phonons or spin–orbit coupling", "program": "dft", "known_error": "In our tests HSE06 left no gap in two magnets that are measured to have one of about 1 eV or more."}, "notes": ["The calculation keeps the crystal's symmetry, so it could miss a gap that needs orbitals or charges to order, or atoms to pair.", "The remaining notes are on the crystal's structure and ground state.", "Without a U, r²SCAN+rVV10 can turn an insulating sulfide or selenide with moments into a metal, as r²SCAN did GaV₄S₈ in our tests, though most such metals had no gap in HSE06 either.", "r²SCAN+rVV10 can give a metal moments that are too large, or that the real one lacks, and can choose the wrong order."], "values": {"band_gap_eV": 0.0}, "structure": {"cell": {"a": 3.881, "c": 18.917}, "sites": [["Ni", "3a", 0, 0, 0], ["Mn", "3a", 0, 0, 0.4025], ["Te", "3a", 0, 0, 0.6115], ["S", "3a", 0, 0, 0.117]], "relaxed_in": "r²SCAN+rVV10", "starting_structure": "a calculated one from the Alexandria database"}, "ground_state": {"method": "r²SCAN+rVV10", "program": "dft", "energy_above_hull_meV_per_atom": 126, "band_gap_eV": 0.0, "band_gap_with_spin_orbit_eV": 0.0, "magnetic_order": "antiferromagnetic"}, "run_times": {"this_property": ["HSE06 single point with band energies, 2 runs (8 atoms, 98 k-points, bands at 5 k-points, spin-polarised): 4.7 to 5.2 min each on 16 vCPUs (AMD EPYC).", "PBEsol+U single point, 2 runs (8 atoms, 16 k-points, spin-polarised): 5 to 8 s each on 4 vCPUs (AMD EPYC).", "PBEsol+U search for the lowest filling of the orbitals (8 atoms, 16 k-points, spin-polarised, light settings): 5 s on 4 vCPUs (AMD EPYC).", "Together these used 2.6 vCPU-hours."]}}